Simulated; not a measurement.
{"formula": "La5Rh2Ag", "space_group": "I4/mcm", "property": "Bader charges", "method": {"name": "r²SCAN, with Bader's analysis of the density", "program": "our DFT code", "known_error": "In our tests on over 100 crystals, our DFT code's and VASP's mean charges of an element differed by 0.01 e in the median, and by about 0.3 e at most, in perchlorates, where our DFT code's match a calculation with all the electrons."}, "notes": ["A Bader charge is not an oxidation state: in a salt it's usually smaller, and in an alloy it also counts how the atoms share the space.", "Our own script averages the atoms' charges, and gives any maximum of the density on a bond between two like atoms of a non-metal or metalloid to those atoms.", "Electrons between the atoms, as in an electride, count as an atom's unless the density has a maximum there."], "caution": "The crystal's structure or ground state is in some doubt; see the notes after the results.", "structure": {"cell": {"a": 8.018, "c": 14.213}, "sites": [["La", "4c", 0, 0, 0], ["La", "16l", 0.1623, 0.6623, 0.1335], ["Rh", "8h", 0.3616, 0.8616, 0], ["Ag", "4a", 0, 0, 0.25]], "relaxed_in": "r²SCAN", "starting_structure": "a calculated one from the Alexandria database"}, "values": {"mean_charges_e": {"La": 1.05, "Rh": -1.8, "Ag": -1.63}, "mean_basin_volumes_Å3": {"La": 26.9, "Rh": 28.5, "Ag": 36.8}}, "ground_state": {"method": "r²SCAN", "program": "our DFT code", "energy_above_hull_meV_per_atom": 25, "magnetic_order": "ferromagnetic"}, "notes_on_the_results": {"notes": ["The remaining notes are on the crystal's structure and ground state.", "DFT often gives a metal weak moments that the real one lacks, so this one's may not be real."]}, "run_times": {"this_property": ["Our DFT code, r²SCAN single point with Bader charges (16 atoms, 200 k-points, spin-polarised): 50 s on 16 vCPUs (AMD EPYC)."]}}